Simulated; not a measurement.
{"formula": "Sb2S3", "space_group": "Pnma", "property": "point defect", "of": {"defect": "S vacancy", "site": ["S", "4c", 0.2045, 0.25, 0.3091]}, "method": {"name": "DD-RSH-CAM supercell at one k-point, with the atoms relaxed from where r²SCAN+rVV10 left them after a search in PBEsol, and corrected for its size, with r²SCAN+rVV10's changes of energy in a larger supercell of 120 atoms", "program": "VASP 6.6.1, with our DFT code for the band gap and the permittivities, and pydefect 0.10.1 for the correction", "known_error": "Seven anion vacancies' levels were 0.2 eV from measured ones on average; those tests had no larger supercell and no relaxation in the hybrid."}, "notes": ["An element's sites are numbered in the order in which the structure lists them.", "The remaining notes are on the crystal's structure and ground state.", "The gap in r²SCAN+rVV10 is typically 20 to 30% too narrow, by our tests."], "caution": "Some of these results are doubtful; see the notes after them.", "structure": {"cell": {"a": 11.479, "b": 3.842, "c": 11.215}, "sites": [["Sb", "4c", 0.0289, 0.25, 0.1732], ["Sb", "4c", 0.3526, 0.25, 0.965], ["S", "4c", 0.0496, 0.25, 0.6223], ["S", "4c", 0.2045, 0.25, 0.3091], ["S", "4c", 0.376, 0.25, 0.5608]], "relaxed_in": "r²SCAN+rVV10", "starting_structure": "a calculated one from the Materials Project"}, "values": {"host_band_gap_eV": 1.76, "further_charges_may_be_stable": true}, "ground_state": {"method": "r²SCAN+rVV10", "program": "our DFT code", "energy_above_hull_meV_per_atom": 0, "magnetic_order": "none"}, "notes_on_the_results": {"notes": ["Charges from +2 to 0 were calculated, in a supercell of 60 atoms whose images lie 11.2 Å apart. There, at one mean-value k-point, away from Γ, VASP relaxed 28 defect structures with PBEsol, and then, with r²SCAN+rVV10, the best at each charge that the defect held. A relaxation stops, often at its first step in the second functional, once it is predicted to gain under 4 meV more in the first or 8 meV in the second, and that gain is counted. One that runs out of steps may have up to 50 meV left. The size correction (after Kumagai and Oba) uses a static permittivity of 11 to 123 by axis. Each of three sites of S had its own search through the charges. The numbers here are for the site S2, on which the defect costs least in r²SCAN+rVV10, to within 0.1 eV, in mid-gap.", "VASP then relaxed the perfect cell and four of the defect's structures in DD-RSH-CAM, on the same lattice but without dispersion forces. The perfect cell's atoms moved by up to 0.07 Å, which gained 0.57 eV, and the defect's structures were given the same moves beforehand. The valence-band top is the perfect cell's highest level, moved by r²SCAN's step from its k-point to the true top. The gap of 1.76 eV is DD-RSH-CAM's by our DFT code on r²SCAN's structure, less the 0.04 eV by which relaxing narrowed it at the cell's k-point. These values leave out spin–orbit coupling, which narrows the ground state's gap by 0.05 eV. DD-RSH-CAM's share of exact exchange falls from 100% at short range to 9% at long range, which is the inverse of the crystal's electronic permittivity, and is half way between at 0.4 Å.", "With r²SCAN+rVV10, VASP also relaxed the states that are stable or nearly so in a larger supercell, of 120 atoms whose images lie 16.0 Å apart, and corrected them likewise. That changed their energies by −0.05 eV at +2, −0.12 eV at +1 and 0.00 eV at 0. DD-RSH-CAM wasn't run in that cell, and its energies at those charges are given the same changes.", "As the Fermi level rises through the gap, the defect's charge seems to go from +2 to 0. (+2/0) lies 1.21 eV above the valence-band top and 0.54 eV below the conduction-band bottom. It takes more than one electron at once (negative U), and there the charge +1 lies 0.20 eV higher.", "Counting from the valence-band top, the study from r²SCAN+rVV10's energies, in HSE06's gap of 1.8 eV, has (+2/0) at 1.15 eV. That puts (+2/0) 0.67 eV below HSE06's conduction-band bottom.", "At a charge of +2, its 3 nearest Sb (at first 2.47 to 2.66 Å away) move by 0.2 to 0.7 Å outwards. At a charge of 0, its 3 nearest Sb (at first 2.47 to 2.66 Å away) move by up to 0.3 Å outwards and 0.7 Å inwards.", "The defect's own relaxation in DD-RSH-CAM gained 0.06 eV at +2, 0.30 eV at +1 and 0.09 eV at 0.", "The following capture's numbers are only for information, and aren't settled, since one of its two states isn't counted as stable. At a charge of 0 the defect can capture a hole from the valence-band top, which frees 1.01 eV. The atoms then move, by 13.1 amu^½ Å in mass-weighted distance, and give 0.71 eV to phonons, so the emission peaks at 0.29 eV. Of that relaxation, 0.10 eV is the correction for the cell's size, mostly for the ions' polarisation beyond it. The motion and its forces are only those within the cell. By the forces that set off that motion, the phonons' mean energy is 10 meV, and so the Huang–Rhys factor is 72. That makes the band 0.20 eV wide at half its height in the cold, and 0.46 eV at 300 K. The two states' parabolas cross 0.03 eV up, which is the classical barrier to capture without light. Any error in DD-RSH-CAM's gap passes into these energies. This capture is at the level (+1/0), 1.01 eV above the valence-band top and 0.75 eV below the conduction-band bottom. That isn't among the levels above, since the state at a charge of +1 misses being stable by 0.20 eV where it comes nearest. In that state, with one unpaired electron and 65% of the atoms' spin on one Sb, its 3 nearest Sb (at first 2.47 to 2.66 Å away) move by up to 0.6 Å outwards and 0.3 Å inwards.", "No run was made at a negative charge, since the search stops where PBEsol shows no level of the defect's own for more electrons, so such a state isn't ruled out.", "The levels on the other sites are only for information, and are from r²SCAN+rVV10's energies in the first supercell, counted from HSE06's valence-band top. On S3 it costs 0.04 eV more in mid-gap, and has (+2/−2) at 1.18 eV. On S1 it costs 0.42 eV more in mid-gap, and has (+2/0) at 0.87 eV. Another site is within 0.1 eV of the cheapest somewhere in the gap, and its donor and acceptor levels may differ from the reported site's by over 0.25 eV, so the real crystal may have both sites' levels.", "The study in r²SCAN has these doubts, which the hybrid hasn't tested. With the Fermi level at the conduction-band bottom, Sb on S's site and a distant vacancy of Sb together cost 2.6 eV less, so there this vacancy may turn into such a pair. A separate search, for the crystal's doping limits, found this defect lower in the first supercell, with a formation energy at the valence-band top of 2.64 eV at a charge of −1 and 3.68 eV at −2, though perhaps on another site. So a stable charge or a level may be missing or wrong here.", "The remaining notes are on the crystal's structure and ground state.", "The crystal's relaxation began in space group Pmn2_1 with 20 atoms in the primitive cell, and ended within 0.03 Å of the higher symmetry of space group Pnma.", "Only estimates put some other structures of this formula higher, so one may still be lower. They rest partly on a stored DFT result in ABINIT's r²SCAN, shifted by a fit to the scale of our DFT code's r²SCAN+rVV10, and partly on a structure that a learned potential relaxed, and DFT didn't."]}, "run_times": {"this_property": ["Our DFT code, r²SCAN DFPT permittivity and Born charges with their ground state (20 atoms, 32 k-points, 32-point k-mesh for the density and further k-points of its own for the field's response): 81 s on 16 vCPUs (AMD EPYC).", "Our DFT code, RPA@r²SCAN dielectric matrix at one q-point with its ground state (20 atoms, 2 k-points, 2,063 empty bands, 150 eV screening cutoff): 2.0 min on 16 vCPUs (AMD EPYC).", "Our DFT code, DD-RSH-CAM single point (20 atoms, 32 k-points): 1.9 min on 32 vCPUs (AMD EPYC).", "Our DFT code, DD-RSH-CAM's screened stand-in single point with band energies (20 atoms, 32 k-points, bands at 1 k-point): 2.1 min on 32 vCPUs (AMD EPYC).", "Our DFT code, r²SCAN single point, 2 runs (20 atoms): 13 s (20 k-points) and 20 s (90 k-points) on 4 vCPUs (AMD EPYC).", "Our DFT code, r²SCAN single point with band energies (20 atoms, 20 k-points, bands at 59 k-points): 11 s on 16 vCPUs (AMD EPYC).", "Our DFT code, r²SCAN single point with band energies, 5 runs (20 atoms): from 13 s (20 k-points, bands at 4 k-points) to 18 s (48 k-points, bands at 4 k-points) on 4 vCPUs (AMD EPYC), summing to 80 s.", "Our DFT code, HSE06 single point with band energies (20 atoms, 32 k-points, bands at 2 k-points): 1.9 min on 32 vCPUs (AMD EPYC).", "Our DFT code, r²SCAN DFPT Γ-point phonons, permittivity and Born charges with their ground state (20 atoms, 32 k-points, 32-point k-mesh for the density and further k-points of its own for the field's response): 2.4 min on 16 vCPUs (AMD EPYC).", "Our DFT code, r²SCAN DFPT Γ-point phonons with their ground state (20 atoms, 126 k-points): 2.1 min on 16 vCPUs (AMD EPYC).", "pydefect, finite-size charge corrections, 40 runs: 2 to 5 s each on 4 vCPUs, summing to 1.8 min.", "Its runs, timed or not, include those on the perfect crystal, and the semilocal search for the defect's structures."]}}